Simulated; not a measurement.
{"formula": "MgV2O6", "space_group": "C2/c", "property": "relaxed structure and formation energy", "method": {"name": "r²SCAN", "program": "dft", "known_error": "On oxides and halides in our tests, it missed measured formation enthalpies by 0.07 eV per atom and volumes by 1% on average. Its competing phases and elements may have used one too. Put on one zero, their energies agreed within 0.13 meV per atom in nine of ten, but about one magnetic run in fifty ended in another state."}, "notes": ["A learned potential took the relaxation's first steps, and DFT finished it. No distortion of lower symmetry was looked for, except any that an order of spins or orbitals brings, so the crystal may be unstable against one.", "The hull is built from a list of measured and predicted phases of these elements, in the same method. Most of those were relaxed by a learned potential and then loosely by DFT, which in a few left the potential's cell as it was.", "In our tests the cohesive energies of 22 transition metals missed by 0.4 eV per atom on average, and a compound carries its elements' errors in proportion.", "A label such as O1 counts that element's sites, in the structure's order.", "The formation energy is relative to hcp Mg, bcc V and O₂ molecules.", "In our tests on thirteen oxides of pentavalent V, the gap in r²SCAN was from 13% narrower than the measured one to 30% wider, and more often wider."], "values": {"formation_energy_eV_per_atom": -2.676, "energy_above_hull_meV_per_atom": 0, "cohesive_energy_eV_per_atom": 5.8, "band_gap_eV": 3.24, "gap_is_direct": false, "least_direct_gap_eV": 3.29, "density_g_per_cm3": 3.04, "volume_Å3_per_atom": 13.49, "magnetic_order": "none", "dimensions_of_bonding": 3, "is_polar": false, "nearest_neighbours_Å": {"V–O": 1.64, "Mg–O": 2.05}, "neighbours": {"Mg": "6 O (2 at 2.05, 2 at 2.12 and 2 at 2.13 Å) [MgO₆ octahedron, angles 79 to 98°]", "V": "4 O at 1.64 to 1.77 Å [VO₄ tetrahedron]", "O1": "1 V at 1.68 Å and 2 Mg at 2.12 and 2.13 Å", "O2": "2 V at 1.76 and 1.77 Å (139° apart)", "O3": "1 V at 1.64 Å and 1 Mg at 2.05 Å"}, "shortest_distances_of_other_pairs_Å": {"Mg–Mg": 3.28, "V–V": 3.31, "Mg–V": 3.34}, "lowest_mixture_of_other_formulas": [{"formula": "Mg2V2O7", "space_group": "P2_1/c", "share_of_atoms": 0.611, "formation_energy_eV_per_atom": -2.782, "structure_is_from": "the Materials Project"}, {"formula": "V2O5", "space_group": "P4/n", "share_of_atoms": 0.389, "formation_energy_eV_per_atom": -2.478, "structure_is_from": "our own calculations"}], "energy_above_that_mixture_meV_per_atom": -12}, "measured": ["Measured on MgV2O6 (C2/m): formation enthalpy -2200 kJ/mol (298 K, Kubaschewski's thermochemical tables).", "Measured on MgV2O6 (C2/m): formation enthalpy -2.534 eV/atom (298 K, Kubaschewski's thermochemical tables).", "Measured on MgV2O6 (C2/m): formation enthalpy -2208.3 kJ/mol (298 K).", "Measured on MgV2O6 (C2/m): volume 11.28 Å³/atom (diffraction)."], "structure": {"cell": {"a": 10.004, "b": 8.972, "c": 5.789, "beta": 110.86}, "sites": [["Mg", "4e", 0, 0.0859, 0.25], ["V", "8f", 0.2037, 0.4102, 0.2461], ["O", "8f", 0.117, 0.0781, 0.6381], ["O", "8f", 0.1387, 0.4915, 0.9492], ["O", "8f", 0.1484, 0.2371, 0.2272]], "relaxed_in": "r²SCAN", "before_relaxation": {"source": "a guess, made by putting other elements into another crystal's structure, and relaxing or resizing it with learned potentials", "space_group": "C2/c", "cell": {"a": 10.033, "b": 8.982, "c": 5.796, "beta": 110.91}, "sites": [["Mg", "4e", 0, 0.0845, 0.25], ["V", "8f", 0.2028, 0.4097, 0.2483], ["O", "8f", 0.1171, 0.0789, 0.6366], ["O", "8f", 0.1369, 0.4936, 0.9523], ["O", "8f", 0.1472, 0.2352, 0.2256]]}}, "notes_on_the_results": {"notes": ["Through its 6 O, Mg shares edges with 2 Mg, and corners with 6 V. Through its 4 O, V shares corners with 3 Mg and 2 V (V–O–V 139°).", "The V₂O₅ in the mixture lies 12 meV per atom below a measured form, which is in space group Pmmn (COD 2020756).", "Another structure of this formula, a measured one (COD 1522587) in space group C2/m, lies 13 meV per atom above the crystal.", "The relaxed crystal is itself among the listed phases, one built by analogy with a form of NiV₂O₆.", "No moments survive from a start with parallel spins.", "The band gap is indirect, from Γ to a point near k = (0.14, 0, 0.43). The least direct gap lies at a point near k = (0.19, 0.02, −0.4). Here k is in the reciprocal axes of the conventional cell."]}, "run_times": {"relaxation_and_ground_state": ["The learned potential PET-OMat, first guess at the structure, which DFT may not use (18 atoms): 19 s on 4 vCPUs (AMD EPYC).", "r²SCAN single point (18 atoms, 36 k-points, spin-polarised): 10 s on 4 vCPUs (AMD EPYC).", "r²SCAN single point (18 atoms, 168 k-points): 5 s on 16 vCPUs (AMD EPYC).", "r²SCAN relaxation (18 atoms, 36 k-points, 7 steps): 8 s on 16 vCPUs (AMD EPYC).", "r²SCAN single point with band energies (18 atoms, 36 k-points, bands at 88 k-points): 6 s on 16 vCPUs (AMD EPYC).", "r²SCAN single point with band energies, 2 runs (18 atoms, 36 k-points): 11 s (bands at 17 k-points) and 13 s (bands at 32 k-points) on 4 vCPUs (AMD EPYC).", "Together these used 8.6 vCPU-minutes."]}}